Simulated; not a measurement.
{"formula": "Ti5Ge3", "space_group": "P6_3/mcm", "property": "lattice thermal conductivity", "of": {"temperature_K": 600}, "method": {"name": "the phonons' Boltzmann equation with three-phonon, four-phonon and isotope scattering but none by electrons, and wave-like tunnelling between branches, on forces from r²SCAN", "program": "The DFT code, phono3py 4.13 and FourPhonon 1.3, with our own scripts for the force constants", "known_error": "In our test on six metals, against the lattice's part in published calculations that have the electrons' scattering, three came within 15% and three were about 2 to 4 times too high, and four carbides and nitrides that we checked for their high values were 4 to 9 times too high."}, "notes": ["The conductivity is a mean over directions, for the perfect lattice as it is at 0 K, whether or not that survives to this temperature.", "The force constants were fitted to the forces in 54 randomly displaced supercells, without the long-range forces of Born charges, which need a gap.", "In r²SCAN the crystal has no gap, or one of under 0.1 eV. Heat that electrons carry, which is most of a good metal's, is left out, and so is their scattering of phonons. In our test, InAs, InSb and black phosphorus, whose calculated gaps are under 0.1 eV, came within 13% of their measured conductivities. Cu, TiC and θ-TaN came within 15% of the lattice's part in published calculations that have that scattering, but W was 4 times as high. Al was about 2 to 3.5 times as high as published even without it.", "The strongest bonds set the cubic forces' share, which says little of a loosely held atom.", "The carriers' medians are weighted by the heat that each mode carries, and that of the free path needn't be the product of the other two. These medians follow whichever modes still carry the heat, so more scattering can raise them.", "Branches are counted from the lowest at each wavevector.", "The phonons' mesh has 441 wavevectors, and a listed mode's share of the heat is that of all its equivalent wavevectors together. The modes nearest Γ also stand for the longer waves that the mesh misses, so their shares, and those of the lowest frequencies, depend on the mesh.", "Tunnelling between branches is in the conductivity, and is left out of the shares of the heat and of the medians. Tunnelling isn't calculated again for any figure in grains, with one isotope or without four-phonon scattering.", "The grains' walls are taken to scatter every phonon.", "The heat capacity and the diffusivity too are the vibrations' alone.", "The supercells' electrons are smeared by 0.2 eV, which weakens any anomaly that comes from the Fermi surface.", "Wavevectors q are in the reciprocal axes of the conventional cell."], "caution": "Some of these results are doubtful; see the notes after them.", "values": {"conductivity_W_per_m_K": 7.3, "conductivity_by_axis_W_per_m_K": {"a": 6.2, "b": 6.2, "c": 9.8}, "isotopically_pure_conductivity_W_per_m_K": 7.8, "conductivity_in_100_nm_grains_W_per_m_K": 5.5, "lattice_thermal_diffusivity_mm2_per_s": 2.9, "isochoric_heat_capacity_MJ_per_m3_K": 2.52, "heat_carriers": {"median_free_path_nm": 20, "median_speed_km_per_s": 3.0, "median_lifetime_ps": 6.8, "percent_of_heat_capacity_that_carries_half_the_heat": 2.0}, "frequency_below_which_heat_is_carried_cm-1": {"50%": 97, "90%": 241}, "percent_of_heat_by_frequency_cm-1": {"0 to 50": 21, "50 to 100": 32, "100 to 150": 21, "150 to 200": 10, "200 to 250": 6, "250 to 300": 5, "over 300": 4}, "percent_of_heat_by_branch": {"1": 18, "2": 19, "3": 23, "4": 2, "5": 2, "6": 2, "7 to 48": 34}, "modes_that_carry_the_most_heat": [{"branch": 3, "at": "q = (1/7, 0, 0)", "equivalent_wavevectors": 6, "frequency_cm-1": 49, "speed_km_per_s": 6.5, "lifetime_ps": 25, "percent_of_heat": 6.0}, {"branch": 3, "at": "q = (1/7, 0, 1/9)", "equivalent_wavevectors": 12, "frequency_cm-1": 64, "speed_km_per_s": 5.8, "lifetime_ps": 14, "percent_of_heat": 4.7}, {"branch": 2, "at": "q = (1/7, 0, 0)", "equivalent_wavevectors": 6, "frequency_cm-1": 27, "speed_km_per_s": 3.6, "lifetime_ps": 38, "percent_of_heat": 2.8}, {"branch": 1, "at": "q = (1/7, 0, 0)", "equivalent_wavevectors": 6, "frequency_cm-1": 26, "speed_km_per_s": 3.6, "lifetime_ps": 37, "percent_of_heat": 2.7}, {"branch": 1, "at": "q = (1/7, 0, 1/9)", "equivalent_wavevectors": 12, "frequency_cm-1": 37, "speed_km_per_s": 3.6, "lifetime_ps": 19, "percent_of_heat": 2.5}, {"branch": 2, "at": "q = (1/7, 0, 1/9)", "equivalent_wavevectors": 12, "frequency_cm-1": 43, "speed_km_per_s": 4.1, "lifetime_ps": 14, "percent_of_heat": 2.4}, {"branch": 3, "at": "q = (1/7, 1/7, 1/9)", "equivalent_wavevectors": 12, "frequency_cm-1": 89, "speed_km_per_s": 5.2, "lifetime_ps": 10, "percent_of_heat": 2.1}, {"branch": 3, "at": "q = (1/7, 1/7, 0)", "equivalent_wavevectors": 6, "frequency_cm-1": 82, "speed_km_per_s": 5.9, "lifetime_ps": 11, "percent_of_heat": 1.6}], "heat_capacity_weighted_anharmonic_linewidth_percent_of_frequency": 0.75, "cubic_forces_at_classical_thermal_displacements_percent_of_harmonic": 18, "four_phonon_percent_of_heat_carrying_phonons_scattering": 12, "tunnelling_percent_of_conductivity": 4}, "structure": {"cell": {"a": 7.549, "c": 5.194}, "sites": [["Ti", "4d", "1/3", "2/3", 0], ["Ti", "6g", 0.251, 0, 0.25], ["Ge", "6g", 0.6108, 0, 0.25]], "relaxed_in": "r²SCAN", "starting_structure": "a measured one from the Crystallography Open Database"}, "ground_state": {"method": "r²SCAN", "program": "dft", "energy_above_hull_meV_per_atom": 0, "magnetic_order": "none"}, "notes_on_the_results": {"notes": ["Its phonons live so long that scattering by electrons, which is left out, may well dominate. So the conductivity may be several times too high, and fall too fast with temperature.", "The conductivity would be 16% higher without four-phonon scattering, and unchanged in the relaxation-time approximation.", "Our own correction for the longest sound waves, which phono3py's mesh samples poorly, gives 10% of the conductivity.", "A separate calculation of its harmonic spectrum, by frozen waves, found no imaginary mode at its own wavevectors."]}, "run_times": {"this_property": ["Drawing of randomly displaced supercells: 1 s on 4 vCPUs (Intel Xeon).", "r²SCAN single point, 58 runs: from 30 s (48 atoms, 24 k-points) to 9.5 min (80 atoms, 36 k-points) on 16 vCPUs, summing to 2.4 h.", "phono3py and FourPhonon, phonon Boltzmann transport with three-phonon scattering and randomly sampled four-phonon processes, after a fit of force constants to given forces (16 atoms, 441 three-phonon q-points): 97 s on 16 vCPUs (Intel Xeon).", "Together these used 38 vCPU-hours."]}}